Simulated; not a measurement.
{"formula": "EuIn2Pb", "space_group": "P4/mmm", "property": "band gap", "method": {"name": "HSE06, without phonons or spin–orbit coupling", "program": "dft", "known_error": "In our tests HSE06 closed several narrow gaps, of up to 0.3 eV, and an optical one of 0.75 eV. A zero can also be false where the real crystal has a lower symmetry."}, "notes": ["The remaining notes are on the crystal's structure and ground state.", "r²SCAN puts Eu's filled 4f levels too high, which narrows the gap of a compound of divalent Eu or closes it, and its volume can be 5% too small.", "r²SCAN can choose the wrong magnetic order in a metal."], "values": {"band_gap_eV": 0.0}, "structure": {"cell": {"a": 4.7, "c": 4.963}, "sites": [["Eu", "1a", 0, 0, 0], ["In", "2e", 0, 0.5, 0.5], ["Pb", "1c", 0.5, 0.5, 0]], "relaxed_in": "r²SCAN", "starting_structure": "a calculated one from the Alexandria database"}, "ground_state": {"method": "r²SCAN", "program": "dft", "energy_above_hull_meV_per_atom": 10, "band_gap_eV": 0.0, "band_gap_with_spin_orbit_eV": 0.0, "magnetic_order": "antiferromagnetic"}, "run_times": {"this_property": ["HSE06 single point with band energies, 2 runs (8 atoms, 64 k-points, bands at 11 k-points, spin-polarised): 48 to 49 s each on 16 vCPUs (Intel Xeon).", "PBEsol+U single point, 2 runs (8 atoms, 3×3×3 k-mesh, spin-polarised): 7 to 8 s each on 4 vCPUs (Intel Xeon).", "PBEsol+U search for the lowest filling of the orbitals (8 atoms, 3×3×3 k-mesh, spin-polarised, light settings): 16 s on 4 vCPUs (Intel Xeon).", "Together these used 28 vCPU-minutes."]}}